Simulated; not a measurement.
{"formula": "Mg2MnVN4", "space_group": "Pmn2_1", "property": "phonon spectrum", "method": {"name": "harmonic phonons by finite displacements in r²SCAN", "program": "Our DFT code for the forces and phonopy 4.13 for the interpolation, with our own scripts for the force constants and sums", "known_error": "In our tests of r²SCAN, 11 of 136 crystals with a measured structure had an imaginary mode, and in 7 crystals whose lowest mode was at 20i to 73i cm⁻¹, VASP's lay within 9 cm⁻¹ of it."}, "notes": ["The force constants are from frozen waves at 8 distinct wavevectors, on a superlattice that is at least 9 Å across.", "The electrons are smeared by 0.15 eV, which weakens any anomaly that comes from the Fermi surface.", "The zone's boundary is listed only where a wave doubles the cell.", "The k-points can move a metal's low modes far: in our tests a denser mesh raised one by half in one metal, and made a large imaginary one real in another.", "The dispersion's lines are in the reciprocal axes of the conventional cell, and run from Γ up to the wave that doubles the primitive cell. A point with * is interpolated, which is least sure for the lowest branches, and can make a real mode imaginary. On a superlattice under 10 Å across, a low mode with * can be off by half or more, as one was in our test of HfVGe.", "A negative frequency is an imaginary one.", "Wavevectors q are in the reciprocal axes of the conventional cell.", "The remaining notes are on the crystal's structure and ground state.", "r²SCAN can give a metal moments that are too large, or that the real one lacks, and can choose the wrong order."], "caution": "Some of these results are doubtful; see the notes after them.", "structure": {"cell": {"a": 6.622, "b": 5.721, "c": 4.964}, "sites": [["Mg", "4b", 0.2498, 0.1718, 0], ["Mn", "2a", 0, 0.6681, 0.006], ["V", "2a", 0, 0.3384, 0.5152], ["N", "2a", 0, 0.3523, 0.8737], ["N", "2a", 0, 0.6398, 0.3911], ["N", "4b", 0.2353, 0.1875, 0.427]], "relaxed_in": "r²SCAN", "starting_structure": "a calculated one from the Alexandria database"}, "values": {"has_imaginary_modes": true, "most_imaginary_frequency_cm-1": -198, "most_imaginary_at": "q = (1/2, 1/2, 1/2)", "highest_frequency_cm-1": 791, "optical_frequencies_at_gamma_cm-1": [147, 173, 187, 199, 200, 205, 220, 229, 260, 260, 271, 286, 289, 295, 300, 321, 332, 353, 365, 387, 391, 410, 414, 434, 456, 460, 468, 483, 503, 520, 525, 541, 542, 548, 554, 567, 574, 618, 648, 650, 662, 672, 673, 755, 771], "frequencies_at_zone_boundary_cm-1": {"q = (1/2, 1/2, 1/2)": [-198, -198, 114, 114, 136, 136, 151, 151, 187, 187, 200, 200, 213, 213, 224, 224, 247, 247, 329, 329, 343, 343, 366, 366, 390, 390, 431, 431, 450, 450, 463, 463, 495, 495, 535, 535, 561, 561, 567, 567, 616, 616, 683, 683, 687, 687, 791, 791], "q = (1/2, 0, 1/2)": [-191, -191, 100, 100, 137, 137, 154, 154, 161, 161, 187, 187, 198, 198, 265, 265, 292, 292, 296, 296, 320, 320, 368, 368, 395, 395, 422, 422, 456, 456, 470, 470, 502, 502, 534, 534, 563, 563, 573, 573, 642, 642, 660, 660, 670, 670, 787, 787], "q = (1/2, 1/2, 0)": [-93, -93, 151, 151, 155, 155, 164, 164, 176, 176, 234, 234, 264, 264, 284, 284, 294, 294, 312, 312, 335, 335, 346, 346, 371, 371, 432, 432, 479, 479, 486, 486, 511, 511, 537, 537, 560, 560, 567, 567, 633, 633, 656, 656, 697, 697, 767, 767], "q = (1/2, 0, 0)": [67, 67, 112, 112, 149, 149, 200, 200, 205, 205, 228, 228, 238, 238, 270, 270, 286, 286, 314, 314, 340, 340, 359, 359, 395, 395, 440, 440, 459, 459, 494, 494, 515, 515, 537, 537, 561, 561, 567, 567, 633, 633, 661, 661, 670, 670, 764, 764], "q = (0, 1/2, 0)": [74, 116, 122, 135, 144, 154, 175, 200, 227, 227, 231, 232, 270, 274, 277, 282, 291, 292, 329, 331, 343, 357, 367, 389, 402, 410, 434, 446, 454, 473, 483, 496, 511, 525, 536, 541, 551, 557, 561, 566, 622, 650, 655, 655, 676, 716, 767, 767], "q = (0, 0, 1/2)": [100, 100, 125, 125, 143, 143, 146, 146, 167, 167, 220, 220, 223, 223, 242, 242, 284, 284, 305, 305, 350, 350, 398, 398, 421, 421, 430, 430, 449, 449, 478, 478, 507, 507, 543, 543, 554, 554, 572, 572, 640, 640, 644, 644, 686, 686, 786, 786], "q = (0, 1/2, 1/2)": [117, 117, 129, 129, 142, 142, 155, 155, 194, 194, 202, 202, 222, 222, 236, 236, 243, 243, 321, 321, 373, 373, 377, 377, 414, 414, 439, 439, 459, 459, 483, 483, 483, 483, 540, 540, 553, 553, 570, 570, 636, 636, 637, 637, 710, 710, 790, 790]}, "dispersion_cm-1": {"(ζ, 0, 0)": {"ζ = 0": [0, 0, 0, 147, 173, 187, 199, 201, 205, 220, 229, 260, 260, 271, 286, 289, 295, 300, 321, 332, 353, 365, 387, 391, 410, 414, 434, 456, 460, 468, 483, 503, 520, 525, 541, 542, 548, 554, 567, 574, 618, 648, 650, 662, 672, 673, 755, 771], "ζ = 1/24*": [-7, 5, 19, 147, 172, 186, 197, 201, 207, 219, 231, 259, 260, 271, 284, 289, 294, 300, 321, 332, 352, 365, 387, 390, 407, 416, 434, 454, 461, 467, 484, 503, 520, 525, 541, 542, 548, 554, 567, 574, 618, 648, 650, 662, 672, 673, 755, 771], "ζ = 1/4*": [32, 53, 94, 146, 146, 167, 192, 204, 219, 225, 241, 245, 248, 253, 279, 280, 288, 305, 316, 317, 335, 361, 365, 369, 395, 410, 428, 447, 459, 462, 494, 500, 515, 520, 537, 540, 553, 559, 566, 572, 624, 643, 655, 662, 671, 674, 759, 769], "ζ = 1/2": [67, 67, 112, 112, 149, 149, 200, 200, 205, 205, 228, 228, 238, 238, 270, 270, 286, 286, 314, 314, 340, 340, 359, 359, 395, 395, 440, 440, 459, 459, 494, 494, 515, 515, 537, 537, 561, 561, 567, 567, 633, 633, 661, 661, 670, 670, 764, 764]}, "(0, ζ, 0)": {"ζ = 0": [0, 0, 0, 147, 173, 187, 199, 201, 205, 220, 229, 260, 260, 271, 286, 289, 295, 300, 321, 332, 353, 365, 387, 391, 410, 414, 434, 456, 460, 468, 483, 503, 520, 525, 541, 542, 548, 554, 567, 574, 618, 648, 650, 662, 672, 673, 755, 771], "ζ = 1/24*": [-6, 8, 22, 146, 173, 187, 199, 201, 204, 219, 229, 259, 261, 269, 287, 290, 295, 300, 320, 332, 354, 364, 385, 392, 410, 414, 434, 456, 460, 468, 482, 503, 519, 526, 540, 544, 548, 554, 567, 574, 618, 648, 650, 662, 670, 676, 756, 771], "ζ = 1/4*": [48, 62, 106, 138, 163, 175, 176, 204, 210, 216, 231, 250, 256, 272, 290, 294, 296, 308, 318, 322, 353, 363, 367, 394, 410, 410, 434, 459, 466, 467, 474, 498, 505, 528, 538, 546, 549, 556, 564, 570, 620, 651, 654, 659, 669, 697, 760, 771], "ζ = 1/2": [74, 116, 122, 135, 144, 154, 175, 200, 227, 227, 231, 232, 270, 274, 277, 282, 291, 292, 329, 331, 343, 357, 367, 389, 402, 410, 434, 446, 454, 473, 483, 496, 511, 525, 536, 541, 551, 557, 561, 566, 622, 650, 655, 655, 676, 716, 767, 767]}, "(0, 0, ζ)": {"ζ = 0": [0, 0, 0, 147, 173, 187, 199, 201, 205, 220, 229, 260, 260, 271, 286, 289, 295, 300, 321, 332, 353, 365, 387, 391, 410, 414, 434, 456, 460, 468, 483, 503, 520, 525, 541, 542, 548, 554, 567, 574, 618, 648, 650, 662, 672, 673, 755, 771], "ζ = 1/4*": [66, 74, 93, 134, 146, 164, 167, 188, 199, 210, 211, 219, 230, 254, 261, 274, 294, 307, 317, 327, 355, 359, 387, 402, 417, 420, 435, 439, 456, 469, 472, 479, 507, 517, 535, 544, 550, 555, 569, 573, 624, 643, 645, 656, 677, 684, 772, 780], "ζ = 1/2": [100, 100, 125, 125, 143, 143, 146, 146, 167, 167, 220, 220, 223, 223, 242, 242, 284, 284, 305, 305, 350, 350, 398, 398, 421, 421, 430, 430, 449, 449, 478, 478, 507, 507, 543, 543, 554, 554, 572, 572, 640, 640, 644, 644, 686, 686, 786, 786]}}, "density_of_states": {"bin_width_cm-1": 40, "percent_of_modes": [0, 1, 3, 6, 7, 8, 7, 6, 4, 8, 5, 7, 6, 7, 5, 3, 6, 3, 0, 4], "percent_imaginary": 1.3}, "mean_frequency_cm-1": null, "zero_point_energy_meV_per_atom": null, "vibrational_entropy_J_per_K_mol_atoms": null, "isochoric_heat_capacity_J_per_K_mol_atoms": null}, "ground_state": {"method": "r²SCAN", "program": "our DFT code", "energy_above_hull_meV_per_atom": 93, "magnetic_order": "antiferromagnetic", "kind_of_order_is_decided_in_this_method": false}, "notes_on_the_results": {"notes": ["The imaginary modes weren't calculated again with more k-points, although too few can make one where the bands are steep.", "There are imaginary modes at 3 of the 8 wavevectors that were calculated. The lowest calculated mode is 198i cm⁻¹ at q = (1/2, 1/2, 1/2). It has 91% of its kinetic energy on N. N moves furthest. So in r²SCAN the crystal would distort at 0 K, but that functional can invent such a mode in a magnetic metal. In our test it gave a stable ferromagnet (hcp Co) a mode of about 250i cm⁻¹ in two codes, where PBEsol has a real one at 266 cm⁻¹.", "The sums over the modes don't count as values, since they need every mode to be real. With every imaginary mode, which is 1.3% of all, taken as a real one of the same size, the sums over the zone give a mean frequency of 393 cm⁻¹, a zero-point energy of 73.2 meV per atom, and at 298 K an entropy of 16.7 and a heat capacity of 18.2 J/(K·mol of atoms). The lowest gap in the spectrum runs from 574 to 616 cm⁻¹.", "The forces are those of its calculated antiferromagnetic order at 0 K.", "The remaining notes are on the crystal's structure and ground state.", "The magnetic order is undecided, since the lowest states are too close to rank with confidence.", "Without a U, r²SCAN may turn an insulating nitride with moments into a metal: in our tests HSE06 opened a gap of over 0.3 eV in 12 of 40 such metals."]}, "run_times": {"this_property": ["Our DFT code, r²SCAN single point, 119 runs (spin-polarised): from 30 s (32 atoms, 128 k-points) to 3.5 min (64 atoms, 64 k-points) on 16 vCPUs, summing to 3.5 h.", "phonopy, phonon spectrum and thermal properties from given force constants (16 atoms): 2 s on 4 vCPUs (AMD EPYC).", "phonopy, phonon density of states from given force constants (16 atoms): 2 s on 4 vCPUs (AMD EPYC).", "phonopy, phonon dispersion from given force constants (16 atoms): 2 s on 4 vCPUs (AMD EPYC).", "Together these used 56 vCPU-hours."]}}